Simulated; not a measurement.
{"formula": "La2WC3", "space_group": "Cmce", "property": "electric field gradients and quadrupole couplings", "method": {"name": "r²SCAN", "program": "dft", "known_error": "In our tests on 74 crystals, 83 quadrupole couplings of various elements lay typically 10% from the measured ones, and within 25% four times in five, though small ones can be far off."}, "notes": ["The gradients are for atoms at rest. Vzz is the tensor's principal value of largest size. A coupling is the size of eQVzz/h, for the isotope's tabulated quadrupole moment Q (Stone, IAEA, INDC(NDS)-0833, 2021). A site's number counts its element's sites in the structure's order.", "Spin–orbit coupling is left out, which can move the gradients at and beside W. In our tests it moved some heavy elements' by next to nothing, and Bi's in Bi₂Se₃ by over half.", "We haven't compared a gradient at W with measurement, so the known error doesn't cover it.", "The remaining notes are on the crystal's structure and ground state.", "In an intermetallic compound, boride, carbide or silicide of a transition metal, the gap in r²SCAN can be too wide as well as too narrow."], "caution": "Some of these results are doubtful; see the notes after them.", "values": {"sites": {"La1": {"Vzz_1e21_V_per_m2": -14.8, "asymmetry": 0.02, "Vzz_axis": "towards a neighbouring C", "isotope": "139La", "quadrupole_coupling_size_MHz": 73.9, "highest_NQR_line_MHz": 15.8}, "La2": {"Vzz_1e21_V_per_m2": -10.0, "asymmetry": 0.94, "Vzz_axis": "at 58° to its shortest bond (to C)", "isotope": "139La", "quadrupole_coupling_size_MHz": 49.8, "highest_NQR_line_MHz": 9.67}, "W": {"Vzz_1e21_V_per_m2": -19.8, "asymmetry": 0.59}, "C1": {"Vzz_1e21_V_per_m2": -3.22, "asymmetry": 0.15}, "C2": {"Vzz_1e21_V_per_m2": -2.5, "asymmetry": 0.48}, "C3": {"Vzz_1e21_V_per_m2": -2.82, "asymmetry": 0.71}}}, "structure": {"cell": {"a": 5.956, "b": 11.509, "c": 12.801}, "sites": [["La", "8f", 0, 0.0476, 0.1469], ["La", "8f", 0, 0.1384, 0.5784], ["W", "8f", 0, 0.2501, 0.8383], ["C", "8e", 0.25, 0.3003, 0.25], ["C", "8f", 0, 0.0821, 0.369], ["C", "8f", 0, 0.1555, 0.963]], "relaxed_in": "r²SCAN", "starting_structure": "a calculated one from the Alexandria database"}, "ground_state": {"method": "r²SCAN", "program": "dft", "energy_above_hull_meV_per_atom": 0, "magnetic_order": "none"}, "notes_on_the_results": {"notes": ["Where the asymmetry is near 1, Vzz's sign and axis say little."]}, "run_times": {"this_property": ["r²SCAN single point with electric field gradients (24 atoms, 120 k-points): 11 s on 16 vCPUs (Intel Xeon)."]}}